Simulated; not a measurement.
{"formula": "Ca3Al3TaSi2O14", "space_group": "P321", "property": "phonon spectrum", "method": {"name": "harmonic phonons by finite displacements in r²SCAN", "program": "The DFT code for the forces and phonopy 4.13 for the interpolation, with our own scripts for the force constants and sums", "known_error": "In our tests of r²SCAN on insulators without moments, the highest optical frequency at Γ, without any longitudinal shift, was typically 1.3% from the measured one (91 crystals) and the entropy at 298 K 1.2% (62), with nine in ten within about 6 and 4%, but one soft polar mode was 30% too low."}, "notes": ["The force constants are from frozen waves at 4 distinct wavevectors, on a superlattice that is at least 9 Å across.", "The LO–TO splitting is from Born charges and ε∞ found by perturbation theory with r²SCAN.", "The optical frequencies at Γ are without the shift of the longitudinal modes.", "On a superlattice under 10 Å across the displacements may be off by 5% or more, since it has few of the long waves on which they rest.", "The sums over the modes are given whether or not the crystal survives to each temperature, and leave out anharmonicity and thermal expansion.", "An instability between the calculated wavevectors could be missed, as could a weak one to a uniform strain.", "The Debye temperature is that of a Debye spectrum with the same mean frequency, and can lie far from the usual one, which rests on the sound waves.", "The dispersion's lines are in the reciprocal axes of the conventional cell, and run from Γ up to the wave that doubles the primitive cell. A point with * is interpolated, which is least sure for the lowest branches, and can make a real mode imaginary. At ζ = 0 the longitudinal modes have their shift for that direction. On a superlattice under 10 Å across, a low mode with * can be off by half or more, as one was in our test of HfVGe.", "The values leave out spin–orbit coupling.", "The remaining notes are on the crystal's structure and ground state.", "In a wide-gap oxide of Ti, V, Nb, Ta, Mo or W, the gap in r²SCAN is typically 0 to 15% below the measured edge of absorption, by our tests."], "structure": {"cell": {"a": 8.019, "c": 4.909}, "sites": [["Ca", "3e", 0.4231, 0, 0], ["Al", "3f", 0.7428, 0, 0.5], ["Ta", "1a", 0, 0, 0], ["Si", "2d", "1/3", "2/3", 0.4559], ["O", "2d", "1/3", "2/3", 0.7814], ["O", "6g", 0.0917, 0.2269, 0.7586], ["O", "6g", 0.1551, 0.6834, 0.3198]], "relaxed_in": "r²SCAN", "starting_structure": "a calculated one from the Materials Cloud three-dimensional crystals database, as copied in the data set Massive Atomic Diversity"}, "values": {"has_imaginary_modes": false, "highest_frequency_cm-1": 1055, "optical_frequencies_at_gamma_cm-1": [69, 101, 101, 122, 144, 144, 157, 157, 177, 180, 180, 185, 187, 187, 190, 228, 228, 228, 234, 234, 258, 280, 301, 301, 313, 315, 315, 338, 338, 343, 362, 362, 384, 384, 385, 459, 459, 472, 472, 478, 497, 497, 556, 592, 593, 593, 635, 635, 648, 666, 684, 684, 712, 712, 720, 776, 776, 834, 905, 905, 922, 924, 955, 955, 998, 1000], "highest_longitudinal_frequency_at_gamma_cm-1": 1054, "frequencies_at_zone_boundary_cm-1": {"M": [58, 64, 84, 85, 89, 114, 115, 129, 132, 142, 156, 167, 170, 186, 194, 201, 207, 219, 219, 222, 247, 251, 260, 270, 274, 280, 290, 316, 317, 323, 329, 334, 342, 346, 363, 369, 402, 411, 443, 458, 464, 471, 504, 506, 509, 569, 591, 621, 624, 640, 643, 657, 658, 665, 670, 718, 720, 740, 778, 779, 841, 904, 918, 925, 942, 953, 994, 1000, 1000], "A": [82, 82, 100, 100, 114, 118, 118, 122, 141, 141, 143, 168, 168, 195, 195, 202, 205, 205, 219, 234, 234, 235, 239, 241, 241, 271, 290, 294, 294, 294, 330, 330, 354, 375, 391, 391, 398, 398, 465, 465, 474, 474, 483, 516, 516, 520, 583, 583, 614, 643, 643, 644, 671, 671, 693, 730, 730, 740, 755, 755, 892, 908, 908, 928, 933, 944, 944, 1016, 1055], "L": [84, 87, 94, 97, 105, 118, 124, 136, 146, 154, 161, 162, 164, 178, 184, 191, 201, 214, 223, 231, 234, 234, 243, 249, 262, 268, 281, 286, 288, 311, 330, 344, 346, 359, 360, 403, 404, 412, 452, 465, 476, 484, 493, 502, 511, 528, 587, 593, 629, 633, 643, 656, 666, 673, 675, 701, 734, 736, 757, 761, 889, 911, 925, 930, 930, 940, 953, 1022, 1030]}, "dispersion_cm-1": {"(ζ, 0, 0)": {"ζ = 0": [0, 0, 0, 69, 101, 116, 123, 144, 148, 157, 168, 177, 180, 180, 185, 187, 187, 190, 228, 228, 231, 234, 258, 275, 280, 301, 304, 313, 315, 320, 338, 343, 345, 362, 362, 384, 385, 388, 459, 470, 472, 478, 496, 497, 516, 556, 592, 593, 612, 635, 638, 648, 666, 684, 689, 712, 720, 753, 776, 782, 834, 905, 922, 924, 935, 955, 997, 998, 1000], "ζ = 1/4*": [38, 39, 60, 82, 98, 109, 118, 131, 142, 148, 155, 171, 184, 185, 191, 193, 203, 205, 216, 230, 235, 240, 259, 264, 293, 296, 299, 301, 317, 320, 327, 339, 348, 359, 363, 373, 392, 402, 459, 461, 469, 470, 500, 502, 513, 563, 591, 604, 619, 637, 645, 649, 663, 675, 681, 714, 720, 747, 777, 781, 837, 904, 921, 924, 938, 954, 996, 999, 1000], "ζ = 1/2": [58, 64, 84, 85, 89, 114, 115, 129, 132, 142, 156, 167, 170, 186, 194, 201, 207, 219, 219, 222, 247, 251, 260, 270, 274, 280, 290, 316, 317, 323, 329, 334, 342, 346, 363, 369, 402, 411, 443, 458, 464, 471, 504, 506, 509, 569, 591, 621, 624, 640, 643, 657, 658, 665, 670, 718, 720, 740, 778, 779, 841, 904, 918, 925, 942, 953, 994, 1000, 1000]}, "(ζ, ζ, 0)": {"ζ = 0": [0, 0, 0, 69, 101, 116, 123, 144, 148, 157, 168, 177, 180, 180, 185, 187, 187, 190, 228, 228, 231, 234, 258, 275, 280, 301, 304, 313, 315, 320, 338, 343, 345, 362, 362, 384, 385, 388, 459, 470, 472, 478, 496, 497, 516, 556, 592, 593, 612, 635, 638, 648, 666, 684, 689, 712, 720, 753, 776, 782, 834, 905, 922, 924, 935, 955, 997, 998, 1000], "ζ = 1/3*": [50, 50, 62, 97, 112, 112, 127, 130, 130, 159, 159, 166, 170, 187, 187, 192, 208, 208, 217, 227, 227, 240, 274, 274, 284, 284, 287, 324, 324, 326, 331, 331, 336, 355, 357, 357, 405, 405, 439, 464, 464, 467, 501, 510, 510, 572, 591, 625, 625, 642, 642, 657, 661, 661, 665, 720, 728, 728, 778, 778, 842, 902, 921, 921, 950, 950, 992, 1000, 1000], "ζ = 1/2": [58, 64, 84, 85, 89, 114, 115, 129, 132, 142, 156, 167, 170, 186, 194, 201, 207, 219, 219, 222, 247, 251, 260, 270, 274, 280, 290, 316, 317, 323, 329, 334, 342, 346, 363, 369, 402, 411, 443, 458, 464, 471, 504, 506, 509, 569, 591, 621, 624, 640, 643, 657, 658, 665, 670, 718, 720, 740, 778, 779, 841, 904, 918, 925, 942, 953, 994, 1000, 1000]}, "(0, 0, ζ)": {"ζ = 0": [0, 0, 0, 82, 101, 101, 133, 144, 144, 157, 157, 180, 180, 182, 185, 187, 187, 214, 228, 228, 228, 234, 234, 258, 280, 301, 301, 315, 315, 338, 338, 342, 362, 362, 362, 384, 384, 394, 459, 459, 472, 472, 478, 497, 497, 576, 592, 593, 593, 635, 635, 648, 670, 684, 684, 712, 712, 776, 776, 813, 834, 905, 905, 922, 939, 955, 955, 1000, 1054], "ζ = 1/4*": [55, 56, 93, 97, 103, 119, 130, 133, 139, 141, 162, 163, 174, 181, 193, 193, 195, 208, 223, 226, 228, 234, 239, 261, 267, 276, 278, 296, 306, 329, 335, 336, 355, 380, 382, 387, 388, 394, 457, 466, 473, 474, 482, 506, 508, 540, 588, 589, 610, 633, 646, 649, 675, 676, 677, 711, 726, 757, 771, 777, 871, 906, 907, 926, 937, 949, 950, 1007, 1054], "ζ = 1/2": [82, 82, 100, 100, 114, 118, 118, 122, 141, 141, 143, 168, 168, 195, 195, 202, 205, 205, 219, 234, 234, 235, 239, 241, 241, 271, 290, 294, 294, 294, 330, 330, 354, 375, 391, 391, 398, 398, 465, 465, 474, 474, 483, 516, 516, 520, 583, 583, 614, 643, 643, 644, 671, 671, 693, 730, 730, 740, 755, 755, 892, 908, 908, 928, 933, 944, 944, 1016, 1055]}}, "density_of_states": {"bin_width_cm-1": 100, "percent_of_modes": [6, 17, 17, 12, 9, 7, 11, 7, 1, 9, 3]}, "mean_frequency_cm-1": 443, "mean_frequency_by_element_cm-1": {"Ca": 193, "Al": 461, "Ta": 178, "Si": 593, "O": 490}, "debye_temperature_of_the_mean_frequency_K": 850, "widest_gap_cm-1": 26, "branch_groups": [{"branches": 38, "range_cm-1": [0, 413], "kinetic_energy_percent": {"O": 51, "Ca": 23, "Al": 13}}, {"branches": 8, "range_cm-1": [439, 576], "kinetic_energy_percent": {"O": 82}}, {"branches": 14, "range_cm-1": [583, 813], "kinetic_energy_percent": {"O": 69, "Al": 23}}, {"branches": 1, "range_cm-1": [834, 892], "kinetic_energy_percent": {"O": 81, "Al": 17}}, {"branches": 8, "range_cm-1": [902, 1055], "kinetic_energy_percent": {"O": 70, "Si": 27}}], "zero_point_energy_meV_per_atom": 82.4, "vibrational_free_energy_meV_per_atom": {"50 K": 82, "100 K": 81, "200 K": 73, "298 K": 59, "600 K": -17, "1000 K": -170}, "vibrational_entropy_J_per_K_mol_atoms": {"50 K": 1.0, "100 K": 4.0, "200 K": 10.7, "298 K": 16.8, "600 K": 30.7, "1000 K": 42.5}, "isochoric_heat_capacity_J_per_K_mol_atoms": {"50 K": 2.3, "100 K": 6.7, "200 K": 13.1, "298 K": 17.1, "600 K": 22.2, "1000 K": 23.8}, "isochoric_specific_heat_at_298_K_J_per_g_K": 0.593, "mean_on_site_force_constant_N_per_m": {"Ca": 107, "Al": 420, "Ta": 558, "Si": 760, "O": 294}, "rms_displacement_along_one_axis_at_298_K_Å": {"Ca": 0.098, "Al": 0.074, "Ta": 0.066, "Si": 0.072, "O": 0.093}, "rms_displacement_along_one_axis_at_0_K_Å": {"Ca": 0.052, "Al": 0.045, "Ta": 0.029, "Si": 0.042, "O": 0.057}, "rms_displacement_by_axis_at_298_K_Å": {"Ca": {"c": 0.085, "perpendicular to c": 0.103}, "Al": {"c": 0.069, "perpendicular to c": 0.076}, "Ta": {"c": 0.059, "perpendicular to c": 0.069}, "Si": {"c": 0.069, "perpendicular to c": 0.074}, "O": {"c": 0.085, "perpendicular to c": 0.097}}}, "ground_state": {"method": "r²SCAN", "program": "dft", "energy_above_hull_meV_per_atom": 13, "magnetic_order": "none"}, "notes_on_the_results": {"notes": ["The zone's boundary is listed only where a wave doubles the cell. The softest mode there has 35% of its kinetic energy on Ta, 31% on O and 23% on Ca."]}, "run_times": {"this_property": ["r²SCAN single point (23 atoms, 72 k-points): 21 s on 4 vCPUs (AMD EPYC).", "r²SCAN single point, 109 runs: from 10 s (23 atoms, 72 k-points) to 43 s (46 atoms, 36 k-points) on 16 vCPUs, summing to 41 min.", "r²SCAN DFPT permittivity and Born charges with their ground state (23 atoms, 36 k-points, further k-points of its own for the field's response): 14 s on 16 vCPUs (AMD EPYC).", "phonopy, phonon spectrum and thermal properties from given force constants (23 atoms): 7 s on 4 vCPUs (AMD EPYC).", "phonopy, phonon density of states from given force constants (23 atoms): 4 s on 4 vCPUs (AMD EPYC).", "phonopy, phonon dispersion from given force constants (23 atoms): 2 s on 4 vCPUs (AMD EPYC).", "Together these used 11 vCPU-hours."]}}